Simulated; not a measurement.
{"formula": "AgAu6Zn5", "space_group": "Cmmm", "property": "electric field gradients and quadrupole couplings", "method": {"name": "r²SCAN", "program": "dft", "known_error": "These runs use's own PAW data, which differ from the ground state's."}, "notes": ["The gradients are for atoms at rest. Vzz is the tensor's principal value of largest size. A coupling is the size of eQVzz/h, for the isotope's tabulated quadrupole moment Q (Stone, IAEA, INDC(NDS)-0833, 2021). A site's number counts its element's sites in the structure's order.", "Spin–orbit coupling is left out, which can move the gradients at and beside Au. In our tests it moved some heavy elements' by next to nothing, and Bi's in Bi₂Se₃ by over half."], "caution": "Some of these results are doubtful; see the notes after them.", "values": {"sites": {"Ag": {"Vzz_1e21_V_per_m2": null}, "Au1": {"Vzz_1e21_V_per_m2": 5.7, "asymmetry": 0.8, "Vzz_axis": "along b", "isotope": "197Au", "quadrupole_coupling_size_MHz": 75.3, "highest_NQR_line_MHz": 41.5}, "Au2": {"Vzz_1e21_V_per_m2": 4.67, "asymmetry": 0.61, "Vzz_axis": "at 80° to its shortest bond (to Zn)", "isotope": "197Au", "quadrupole_coupling_size_MHz": 61.8, "highest_NQR_line_MHz": 32.8}, "Zn1": {"Vzz_1e21_V_per_m2": 2.62, "asymmetry": 0.83, "isotope": "67Zn", "quadrupole_coupling_size_MHz": 7.72, "highest_NQR_line_MHz": 2.1}, "Zn2": {"Vzz_1e21_V_per_m2": -0.38, "asymmetry": 0.53, "isotope": "67Zn", "quadrupole_coupling_size_MHz": 1.12, "highest_NQR_line_MHz": 0.319}, "Zn3": {"Vzz_1e21_V_per_m2": 0.92, "asymmetry": 0.98, "isotope": "67Zn", "quadrupole_coupling_size_MHz": 2.71, "highest_NQR_line_MHz": 0.718}}}, "structure": {"cell": {"a": 4.439, "b": 13.466, "c": 6.407}, "sites": [["Ag", "2a", 0, 0, 0], ["Au", "4l", 0, 0.5, 0.2694], ["Au", "8n", 0, 0.1752, 0.2498], ["Zn", "2d", 0, 0, 0.5], ["Zn", "4i", 0, 0.3435, 0], ["Zn", "4j", 0, 0.3339, 0.5]], "relaxed_in": "r²SCAN", "starting_structure": "a calculated one from the Alexandria database"}, "ground_state": {"method": "r²SCAN", "program": "dft", "energy_above_hull_meV_per_atom": 13, "magnetic_order": "none"}, "notes_on_the_results": {"notes": ["In 10²¹ V/m², Vzz comes out as +0.25 (asymmetry 0.40) at Ag. That isn't given as a value, since it changes much with the k-points.", "At Au1, a coarser mesh of k-points changes the gradient by 14%.", "At Au2, a coarser mesh of k-points changes the gradient by 25%.", "By Löwdin's projections in the DFT code, Au1's d orbitals hold 9.79 electrons, and dxy + dx²−y² − (dxz + dyz)/2 − dz² is 0.00, with z along the axis of Vzz; Au2's d orbitals hold 9.79 electrons, and dxy + dx²−y² − (dxz + dyz)/2 − dz² is −0.01, with z along the axis of Vzz. These counts move charge from anions to cations, so they compare only between sites with like neighbours, and to about 0.03 electron. A positive imbalance makes Vzz more positive, but uneven p orbitals, which aren't counted, often outweigh it.", "The gradient at Au1 and Au2 is less sure than the known error says. Those of linear gold(I) were 11 to 38% too small, and those of square-planar gold(III) up to 1.9 mm/s off, most of all where the measured one is near zero.", "At Zn1, Zn2 and Zn3, a coarser mesh of k-points may change the gradient by up to a quarter, or by 0.04 × 10²¹ V/m² where it is small.", "Where the asymmetry is near 1, Vzz's sign and axis say little.", "The remaining notes are on the crystal's structure and ground state.", "The crystal's relaxation began in space group C2/m with 12 atoms in the primitive cell, and ended within 0.03 Å of the higher symmetry of space group Cmmm."]}, "run_times": {"this_property": ["r²SCAN single point with electric field gradients (12 atoms, 960 k-points): 34 s on 16 vCPUs (Intel Xeon).", "r²SCAN single point with electric field gradients on a coarser k-mesh as a check (12 atoms, 480 k-points): 1.7 min on 4 vCPUs (Intel Xeon).", "r²SCAN single point (12 atoms, 480 k-points): 32 s on 16 vCPUs (AMD EPYC).", "Together these used 24 vCPU-minutes."]}}